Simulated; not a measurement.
{"step": "cyclo[CCHCHCHCH]* + O* → cyclo[CCCHCHCH]* + OH*", "face": "Rh(100)", "about": "Part of a network of reactions for the thermal atomic layer deposition of Rh on itself. The slab was cut from the crystal at rev-vdW-DF2's lattice (a = 3.811 Å), and is 7.6 Å thick, with its lowest 60% of atoms held. In rev-vdW-DF2 its surface energy is 14% above that of the lowest face that was tried, (111). In rev-vdW-DF2's tests of this slab with Cl, CO and an adatom, a finer k-mesh than the energies' moved an energy of adsorption by up to 0.01 eV (0.6%), a wider cell (where the site was the same) by 0.007 eV (0.4%), and more held layers by 0.02 eV (1.1%), where the percentages are of those energies' mean size.", "method": "Plane-wave PAW DFT in our DFT code. rev-vdW-DF2 made the structures and vibrations, from starts that learned potentials proposed, and r²SCAN+rVV10, optB88-vdW and RPBE are single points on those structures. optB88-vdW is close kin to rev-vdW-DF2, so their agreement shows little, and RPBE has no dispersion, so it binds large fragments too weakly. A star marks what is adsorbed. Each fragment is alone in its cell on a clean face, where a film that grows is crowded and rough. Energies are electronic, with no zero-point energy unless they say so. The slab is Rh80, with its lowest 48 atoms held, in a cell of 1.16 nm² by 25 Å, with a dipole correction. Its k-mesh is 2×2 shifted for structures and 3×3 for energies, which are extrapolated from a Gaussian smearing of 0.2 eV. Each energy had a search for lower electronic states. rev-vdW-DF2's also tested for a magnet, and the other methods have spin only where it found one. Wavenumbers are with the slab held still, so by the reduced mass the stretch of a bond to one of its atoms is too low, by up to about half where that atom is much the lighter. Reactants and products are each at their lowest found, and apart, from runs that aren't among those timed here. Atoms count as bonded within 1.22 times the sum of their covalent radii plus 0.1 Å, and hollows of different stacking aren't told apart.", "search": "The learned potential PET-MAD began 18 scans and 40 guesses with the bonds half made, and refined the lowest, which it also tried at 24 other places. Another learned potential climbed from 32 copies of the lowest tops. DFT tried 3 of the lowest paths, and a lower one may exist. Moves between sites and conformers are taken to be faster than the step. One calculator jumped between all these structures, which is the likely cause of any warning on its trajectory's energy.", "known_errors": ["Against 15 barriers of small molecules on Ru, Rh, Ir and NiAl, derived from measurements (three are those of functionals that match molecular beams, one of them RPBE), the mean absolute error was 0.41 eV (46% of the mean size) in rev-vdW-DF2, 0.50 (55%) in r²SCAN+rVV10, 0.35 (39%) in optB88-vdW and 0.16 (18%) in RPBE. On average rev-vdW-DF2 put the 7 from the gas 0.56 eV (77%) too low, the 5 splittings on the surface 0.29 eV (31%) too low and the 3 recombinations 0.28 eV (22%) too high. In rev-vdW-DF2, 29 differences between them of over 0.2 eV (0.87 on average) were 58% off, and 86% had the right sign. So rev-vdW-DF2 missed our pass mark (0.2 eV and 25%, with differences under 50% off and 85% right in sign). RPBE met it. Trends between faces are barely tested. No measured case had a halogen, a precursor or a large ligand, or was on Mo or a silicide.", "A random 162 steps were searched again on PET-MAD alone, about three times as hard and from another seed. In rev-vdW-DF2 its top was over 0.1 eV lower (about 14% of a typical barrier) in 24, and that much higher in 11. Only 10 of the lower ones were converged saddles that lead to the products, and those were at most 0.5 eV lower.", "As a test of the program alone, VASP made r²SCAN+rVV10 single points on the same structures for 1099 steps of smaller fragments without spin. Its barriers differed from our DFT code's by a mean 0.004 eV (0.6% of their mean size), and by at most 0.03."], "outcome": "The top is a saddle that was converged on DFT's forces, with a negative curvature along its mode. DFT relaxations from its two sides gave the structures before and after it. Those could stop at 0.05 eV/Å, so either may be a shelf and no true minimum.", "top_above_the_reactants_eV": {"rev-vdW-DF2": 1.12, "r²SCAN+rVV10": 1.19, "optB88-vdW": 1.21, "RPBE": 1.17, "range": "0.09 eV, 8% of their mean size (0.09 eV without RPBE)"}, "reaction_energy_eV": {"rev-vdW-DF2": 0.07, "r²SCAN+rVV10": 0.06, "optB88-vdW": 0.08, "RPBE": -0.07, "range": "0.15 eV, of values near zero (0.02 eV without RPBE)", "signs": "differ, but only by RPBE's"}, "rates": {"about": "By transition-state theory, at kT/h over the highest in free energy of the top and the two sides, with no tunnelling, diffusion or count of equivalent paths. Where two fragments meet, a constant is per site, and is to be multiplied by both coverages. The adsorbate's atoms vibrate harmonically on a rigid slab, with imaginary modes and those under 50 cm⁻¹ raised to that, which understates the entropy of what is loosely bound.", "°C": [200, 300, 400], "forward": {"rev-vdW-DF2_zero_point_change_to_the_top_eV": -0.11, "rev-vdW-DF2_prefactor_over_the_top_at_300_°C_per_s": "1.9e+12", "log10_rate_constant_per_s": {"rev-vdW-DF2": [1.5, 3.4, 4.7], "r²SCAN+rVV10": [0.8, 2.8, 4.2], "optB88-vdW": [0.5, 2.6, 4.0], "RPBE": [1.0, 3.0, 4.4], "range": [1.0, 0.8, 0.7], "range_without_RPBE": [1.0, 0.8, 0.7]}}, "backward": {"rev-vdW-DF2_zero_point_change_to_the_top_eV": -0.14, "rev-vdW-DF2_prefactor_over_the_top_at_300_°C_per_s": "2.4e+12", "log10_rate_constant_per_s": {"rev-vdW-DF2": [2.7, 4.4, 5.6], "r²SCAN+rVV10": [1.9, 3.8, 5.0], "optB88-vdW": [1.8, 3.7, 5.0], "RPBE": [0.7, 2.8, 4.2], "range": [2.0, 1.6, 1.4], "range_without_RPBE": [0.9, 0.7, 0.6]}}}, "in_rev-vdW-DF2": {"apart": {"cyclo[CCHCHCHCH]*": "C to 1 Rh (×5)", "O*": "O to 4 Rh", "cyclo[CCCHCHCH]*": "C to 2 Rh (×2); C to 1 Rh (×2)", "OH*": "O to 2 Rh"}, "along_the_path": {"before": {"eV_against_the_top_on_the_structures_mesh": -1.0, "parting_C2–H3_Å": 1.11, "forming_H3–O10_Å": 3.04, "bonded": "C to 2 Rh (×2); C to 1 Rh (×3); O to 2 Rh"}, "top": {"eV_against_the_top_on_the_structures_mesh": 0.0, "parting_C2–H3_Å": 1.37, "forming_H3–O10_Å": 1.37, "bonded": "C to 2 Rh (×2); C to 1 Rh (×3); O to 2 Rh"}, "after": {"eV_against_the_top_on_the_structures_mesh": -1.01, "parting_C2–H3_Å": 2.65, "forming_H3–O10_Å": 0.98, "bonded": "C to 2 Rh (×2); C to 1 Rh (×2); O to 2 Rh"}}, "at_the_top": {"bonds_to_the_slab_Å": {"C1–Rh(s)": [1.97, 2.29], "C2–Rh(s)": [2.14, 2.18], "C4–Rh(s)": [2.13], "C6–Rh(s)": [2.39], "C8–Rh(s)": [2.12], "O10–Rh(s)": [1.98, 1.99]}, "own_bonds_Å": {"C1–C2": 1.49, "C2–H3": 1.37, "C2–C4": 1.46, "C4–C6": 1.47, "C1–C8": 1.46, "C6–C8": 1.43}, "bader_charge_e": -0.98, "bader_charges_e": {"C1": -0.18, "C2": -0.36, "C4": -0.07, "C6": -0.07, "C8": -0.08, "O10": -0.84}, "work_function_eV": {"clean": 5.37, "with_it": 4.93}, "d_band_centre_of_the_bonded_atoms_when_clean_eV": -1.69, "largest_move_of_a_slab_atom_Å": 0.25, "wavenumbers_cm-1": "1575i 133 159 204 250 344 362 365 405 486 550 583 750 774 777 803 851 919 978 1028 1041 1075 1121 1234 1269 1315 1327 3081 3102 3114", "structure_Å": "C1 0.00 0.00 1.49; C2 -1.44 -0.36 1.57; H3 -2.77 -0.01 1.61; C4 -1.47 -1.72 2.12; H5 -2.32 -2.17 2.63; C6 -0.08 -2.11 2.41; H7 0.18 -3.03 2.93; C8 0.78 -0.99 2.22; H9 1.78 -0.86 2.65; O10 -4.11 -0.25 1.46; Rh(s) 0.83 -1.72 0.23; Rh(s) 0.79 1.12 0.08; Rh(s) -1.84 -1.79 0.03; Rh(s) -1.87 1.14 0.05; Rh(s) -4.55 -1.64 0.11; Rh(s) -4.60 1.11 0.09"}}, "run_times": ["a search for a fragment's poses with the learned potential PET-MAD (89 atoms): 500 s on 16 vCPUs (AMD EPYC).", "a search for a step's saddles with the learned potential PET-MAD (90 atoms): 1,885 s on 16 vCPUs (Intel Xeon).", "rev-vdW-DF2 search for a saddle and its ends in our DFT code, with the learned potential PET-MAD choosing the steps, 2 runs (90 atoms): 675 to 1,667 s each on 16 vCPUs (AMD EPYC, Intel Xeon).", "rev-vdW-DF2 relaxation of a slab in our DFT code (80 atoms): 67 s on 16 vCPUs (Intel Xeon).", "rev-vdW-DF2 single point on a slab in our DFT code, with a search for lower electronic states, 3 runs (80 to 90 atoms): 36 to 509 s each on 16 vCPUs (AMD EPYC).", "r²SCAN+rVV10 single point on a slab in our DFT code, with a search for lower electronic states, 2 runs (80 to 90 atoms): 157 to 181 s each on 16 vCPUs (AMD EPYC).", "optB88-vdW single point on a slab in our DFT code, with a search for lower electronic states, 2 runs (80 to 90 atoms): 69 to 129 s each on 16 vCPUs (AMD EPYC, Intel Xeon).", "RPBE single point on a slab in our DFT code, with a search for lower electronic states, 2 runs (80 to 90 atoms): 86 to 153 s each on 16 vCPUs (Intel Xeon).", "searches for saddles and their ends with a learned potential, and not DFT (90 atoms): 15 s on one shared H100.", "rev-vdW-DF2 force constants of an adsorbate by finite differences in our DFT code, 2 runs (90 atoms): 703 to 800 s each on 16 vCPUs (AMD EPYC, Intel Xeon)."]}